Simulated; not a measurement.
{"series": "Core levels after adsorption of trimethylsilyl compounds, Me3SiX, on bare monoclinic ZrO₂(-111)", "what_changes": "the group X", "about": "These values are gathered from the members' own records, and the series may have further members that aren't given here. A pair of members is compared in the methods that have both. The methods disagree on it if two put it in opposite orders, each by more than any stated margin, and it's otherwise too close to tell if one is within that margin. Signs are counted likewise. A percentage is null where the mean size is within the margin. Agreement between methods doesn't show that they're right.", "quantities": [{"quantity": "Si 2p3/2 binding energy from the clean face's vacuum level, in eV", "methods_and_checks": ["Plane-wave PAW DFT in VASP 6.6.1, as the difference of total energies with and without a core hole, corrected on a surface for the hole's periodic images. Each functional takes the same structure, which r²SCAN+rVV10 in our DFT code relaxed, mostly from a learned potential's proposal. Each element's binding energies are tied to one measured line, so the functionals' agreement on their size shows little, and it's their changes between members that test them. The runs have a frozen core, and on our test molecules r²SCAN's 2p shifts of Al, Si, P and S were on average 6 to 7% larger than all-electron PySCF's, by up to 0.6 eV, and some metals' were off by as large a share or more. A small shift whose initial- and final-state parts nearly cancel can be off by a larger one. A member with unlike atoms of an element gives the sort that its note names. Unless the quantity names an element, that atom can be of another element from one member to the next, as the one that binds comes first. Outside metals each face has its own zero, its vacuum level, so a change of binding energy between faces includes that of their potentials, and spectra wouldn't show it as it stands. Members can differ in their site and coverage, and their own records have the known errors."], "members": [{"member": "SiHMe3", "note": "2p3/2 of Si in SiHMe3, bonded to H and 3 C; its sort is unchecked against measurements", "r²SCAN": 105.9, "HSE06": 105.96, "PBEsol": 105.85}, {"member": "SiMe3Cl", "note": "2p3/2 of Si in SiMe3Cl, bonded to 3 C and Cl; its sort is unchecked against measurements", "r²SCAN": 106.77, "HSE06": 106.85, "PBEsol": 106.7}, {"member": "SiMe3(OMe)", "note": "2p3/2 of Si in SiMe3(OMe), bonded to O and 3 C; its sort is unchecked against measurements", "r²SCAN": 106.67, "HSE06": 106.71, "PBEsol": 106.6}, {"member": "SiMe3(NMe2)", "note": "2p3/2 of Si in SiMe3(NMe2), bonded to N and 3 C; its sort is unchecked against measurements", "r²SCAN": 106.11, "HSE06": 106.15, "PBEsol": 106.08}, {"member": "SiMe3(NHSiMe3)", "note": "2p3/2 of Si in SiMe3(NHSiMe3), bonded to N and 3 C; its sort is unchecked against measurements", "r²SCAN": 106.02, "HSE06": 106.05, "PBEsol": 105.97}], "agreement": {"margin": 0.1, "all methods": {"on_each_member's_sign": {"agree": 5, "disagree": 0}, "on_each_pair's_order": {"agree": 7, "disagree": 0, "too_close_to_tell": 3}}, "HSE06 against r²SCAN": {"on_each_member's_sign": {"agree": 5, "disagree": 0}, "on_each_pair's_order": {"agree": 7, "disagree": 0, "too_close_to_tell": 3}, "mean_difference": 0.05, "mean_absolute_difference_as_percent_of_the_mean_size": 0.0, "mean_absolute_difference_in_changes_between_members_as_percent_of_their_mean_size": 5.0}, "PBEsol against r²SCAN": {"on_each_member's_sign": {"agree": 5, "disagree": 0}, "on_each_pair's_order": {"agree": 8, "disagree": 0, "too_close_to_tell": 2}, "mean_difference": -0.054, "mean_absolute_difference_as_percent_of_the_mean_size": 0.1, "mean_absolute_difference_in_changes_between_members_as_percent_of_their_mean_size": 4.2}}}, {"quantity": "shift of the named atom's line from the free molecule's, in eV", "methods_and_checks": ["Plane-wave PAW DFT in VASP 6.6.1, as the difference of total energies with and without a core hole, corrected on a surface for the hole's periodic images. Each functional takes the same structure, which r²SCAN+rVV10 in our DFT code relaxed, mostly from a learned potential's proposal. Each element's binding energies are tied to one measured line, so the functionals' agreement on their size shows little, and it's their changes between members that test them. The runs have a frozen core, and on our test molecules r²SCAN's 2p shifts of Al, Si, P and S were on average 6 to 7% larger than all-electron PySCF's, by up to 0.6 eV, and some metals' were off by as large a share or more. A small shift whose initial- and final-state parts nearly cancel can be off by a larger one. A member with unlike atoms of an element gives the sort that its note names. Unless the quantity names an element, that atom can be of another element from one member to the next, as the one that binds comes first. Outside metals each face has its own zero, its vacuum level, so a change of binding energy between faces includes that of their potentials, and spectra wouldn't show it as it stands. Members can differ in their site and coverage, and their own records have the known errors."], "members": [{"member": "SiHMe3", "note": "2p3/2 of Si in SiHMe3, bonded to H and 3 C; counted from free SiHMe3's Si bonded to H and 3 C; its sort is unchecked against measurements", "r²SCAN": -0.07, "HSE06": -0.03, "PBEsol": -0.14}, {"member": "SiMe3Cl", "note": "2p3/2 of Si in SiMe3Cl, bonded to 3 C and Cl; counted from free SiMe3Cl's Si bonded to 3 C and Cl; its sort is unchecked against measurements", "r²SCAN": -0.14, "HSE06": -0.1, "PBEsol": -0.2}, {"member": "SiMe3(OMe)", "note": "2p3/2 of Si in SiMe3(OMe), bonded to O and 3 C; counted from free SiMe3(OMe)'s Si bonded to O and 3 C; its sort is unchecked against measurements", "r²SCAN": 0.35, "HSE06": 0.37, "PBEsol": 0.3}, {"member": "SiMe3(NMe2)", "note": "2p3/2 of Si in SiMe3(NMe2), bonded to N and 3 C; counted from free SiMe3(NMe2)'s Si bonded to N and 3 C; its sort is unchecked against measurements", "r²SCAN": 0.26, "HSE06": 0.27, "PBEsol": 0.22}, {"member": "SiMe3(NHSiMe3)", "note": "2p3/2 of Si in SiMe3(NHSiMe3), bonded to N and 3 C; counted from free SiMe3(NHSiMe3)'s Si bonded to N and 3 C; its sort is unchecked against measurements", "r²SCAN": 0.12, "HSE06": 0.14, "PBEsol": 0.09}], "agreement": {"margin": 0.1, "all methods": {"on_each_member's_sign": {"agree": 2, "disagree": 0, "too_close_to_tell": 3}, "on_each_pair's_order": {"agree": 8, "disagree": 0, "too_close_to_tell": 2}}, "HSE06 against r²SCAN": {"on_each_member's_sign": {"agree": 3, "disagree": 0, "too_close_to_tell": 2}, "on_each_pair's_order": {"agree": 8, "disagree": 0, "too_close_to_tell": 2}, "mean_difference": 0.026, "mean_absolute_difference_as_percent_of_the_mean_size": 13.8, "mean_absolute_difference_in_changes_between_members_as_percent_of_their_mean_size": 6.1}, "PBEsol against r²SCAN": {"on_each_member's_sign": {"agree": 3, "disagree": 0, "too_close_to_tell": 2}, "on_each_pair's_order": {"agree": 8, "disagree": 0, "too_close_to_tell": 2}, "mean_difference": -0.05, "mean_absolute_difference_as_percent_of_the_mean_size": 26.6, "mean_absolute_difference_in_changes_between_members_as_percent_of_their_mean_size": 7.6}}}, {"quantity": "C 1s binding energy from the clean face's vacuum level, in eV", "methods_and_checks": ["Plane-wave PAW DFT in VASP 6.6.1, as the difference of total energies with and without a core hole, corrected on a surface for the hole's periodic images. Each functional takes the same structure, which r²SCAN+rVV10 in our DFT code relaxed, mostly from a learned potential's proposal. Each element's binding energies are tied to one measured line, so the functionals' agreement on their size shows little, and it's their changes between members that test them. The runs have a frozen core, and on our test molecules r²SCAN's 2p shifts of Al, Si, P and S were on average 6 to 7% larger than all-electron PySCF's, by up to 0.6 eV, and some metals' were off by as large a share or more. A small shift whose initial- and final-state parts nearly cancel can be off by a larger one. A member with unlike atoms of an element gives the sort that its note names. Unless the quantity names an element, that atom can be of another element from one member to the next, as the one that binds comes first. Outside metals each face has its own zero, its vacuum level, so a change of binding energy between faces includes that of their potentials, and spectra wouldn't show it as it stands. Members can differ in their site and coverage, and their own records have the known errors."], "members": [{"member": "SiHMe3", "note": "1s of C in SiHMe3, bonded to 3 H and Si; its sort is unchecked against measurements", "r²SCAN": 289.68, "HSE06": 289.73, "PBEsol": 289.7}, {"member": "SiMe3Cl", "note": "1s of C in SiMe3Cl, bonded to 3 H and Si; its sort is unchecked against measurements", "r²SCAN": 290.16, "HSE06": 290.2, "PBEsol": 290.16}, {"member": "SiMe3(OMe)", "note": "1s of C in SiMe3(OMe), bonded to 3 H and Si; its sort is unchecked against measurements", "r²SCAN": 290.07, "HSE06": 290.12, "PBEsol": 290.09}, {"member": "SiMe3(NMe2)", "note": "1s of C in SiMe3(NMe2), bonded to 3 H and Si; its sort is unchecked against measurements", "r²SCAN": 289.83, "HSE06": 289.87, "PBEsol": 289.85}, {"member": "SiMe3(NHSiMe3)", "note": "1s of C in SiMe3(NHSiMe3), bonded to 3 H and Si; its sort is unchecked against measurements", "r²SCAN": 289.6, "HSE06": 289.64, "PBEsol": 289.62}], "agreement": {"margin": 0.1, "all methods": {"on_each_member's_sign": {"agree": 5, "disagree": 0}, "on_each_pair's_order": {"agree": 8, "disagree": 0, "too_close_to_tell": 2}}, "HSE06 against r²SCAN": {"on_each_member's_sign": {"agree": 5, "disagree": 0}, "on_each_pair's_order": {"agree": 8, "disagree": 0, "too_close_to_tell": 2}, "mean_difference": 0.044, "mean_absolute_difference_as_percent_of_the_mean_size": 0.0, "mean_absolute_difference_in_changes_between_members_as_percent_of_their_mean_size": 2.0}, "PBEsol against r²SCAN": {"on_each_member's_sign": {"agree": 5, "disagree": 0}, "on_each_pair's_order": {"agree": 8, "disagree": 0, "too_close_to_tell": 2}, "mean_difference": 0.016, "mean_absolute_difference_as_percent_of_the_mean_size": 0.0, "mean_absolute_difference_in_changes_between_members_as_percent_of_their_mean_size": 2.6}}}, {"quantity": "shift from the substrate's own line, of a surface atom that the species has changed, in eV", "methods_and_checks": ["Plane-wave PAW DFT in VASP 6.6.1, as the difference of total energies with and without a core hole, corrected on a surface for the hole's periodic images. Each functional takes the same structure, which r²SCAN+rVV10 in our DFT code relaxed, mostly from a learned potential's proposal. Each element's binding energies are tied to one measured line, so the functionals' agreement on their size shows little, and it's their changes between members that test them. The runs have a frozen core, and on our test molecules r²SCAN's 2p shifts of Al, Si, P and S were on average 6 to 7% larger than all-electron PySCF's, by up to 0.6 eV, and some metals' were off by as large a share or more. A small shift whose initial- and final-state parts nearly cancel can be off by a larger one. A member with unlike atoms of an element gives the sort that its note names. Unless the quantity names an element, that atom can be of another element from one member to the next, as the one that binds comes first. Outside metals each face has its own zero, its vacuum level, so a change of binding energy between faces includes that of their potentials, and spectra wouldn't show it as it stands. Members can differ in their site and coverage, and their own records have the known errors."], "members": [{"member": "SiHMe3", "note": "3d5/2 of surface Zr bonded to 6 O and H; its sort is unchecked against measurements", "r²SCAN": -0.01, "HSE06": 0.0, "PBEsol": -0.02}, {"member": "SiMe3Cl", "note": "3d5/2 of surface Zr bonded to 6 O, and to Cl of the species; its sort is unchecked against measurements", "r²SCAN": 0.11, "HSE06": 0.13, "PBEsol": 0.09}, {"member": "SiMe3(OMe)", "note": "3d5/2 of surface Zr bonded to 6 O, and to O of the species; its sort is unchecked against measurements", "r²SCAN": 0.28, "HSE06": 0.31, "PBEsol": 0.25}, {"member": "SiMe3(NMe2)", "note": "3d5/2 of surface Zr bonded to 6 O, and to N of the species; its sort is unchecked against measurements", "r²SCAN": -0.11, "HSE06": -0.11, "PBEsol": -0.12}, {"member": "SiMe3(NHSiMe3)", "note": "3d5/2 of surface Zr bonded to 6 O, and to N of the species; its sort is unchecked against measurements", "r²SCAN": -0.08, "HSE06": -0.08, "PBEsol": -0.1}], "agreement": {"margin": 0.1, "all methods": {"on_each_member's_sign": {"agree": 2, "disagree": 0, "too_close_to_tell": 3}, "on_each_pair's_order": {"agree": 7, "disagree": 0, "too_close_to_tell": 3}}, "HSE06 against r²SCAN": {"on_each_member's_sign": {"agree": 3, "disagree": 0, "too_close_to_tell": 2}, "on_each_pair's_order": {"agree": 7, "disagree": 0, "too_close_to_tell": 3}, "mean_difference": 0.012, "mean_absolute_difference_as_percent_of_the_mean_size": 10.2, "mean_absolute_difference_in_changes_between_members_as_percent_of_their_mean_size": 8.2}, "PBEsol against r²SCAN": {"on_each_member's_sign": {"agree": 2, "disagree": 0, "too_close_to_tell": 3}, "on_each_pair's_order": {"agree": 7, "disagree": 0, "too_close_to_tell": 3}, "mean_difference": -0.018, "mean_absolute_difference_as_percent_of_the_mean_size": 15.3, "mean_absolute_difference_in_changes_between_members_as_percent_of_their_mean_size": 5.2}}}, {"quantity": "N 1s binding energy from the clean face's vacuum level, in eV", "methods_and_checks": ["Plane-wave PAW DFT in VASP 6.6.1, as the difference of total energies with and without a core hole, corrected on a surface for the hole's periodic images. Each functional takes the same structure, which r²SCAN+rVV10 in our DFT code relaxed, mostly from a learned potential's proposal. Each element's binding energies are tied to one measured line, so the functionals' agreement on their size shows little, and it's their changes between members that test them. The runs have a frozen core, and on our test molecules r²SCAN's 2p shifts of Al, Si, P and S were on average 6 to 7% larger than all-electron PySCF's, by up to 0.6 eV, and some metals' were off by as large a share or more. A small shift whose initial- and final-state parts nearly cancel can be off by a larger one. A member with unlike atoms of an element gives the sort that its note names. Unless the quantity names an element, that atom can be of another element from one member to the next, as the one that binds comes first. Outside metals each face has its own zero, its vacuum level, so a change of binding energy between faces includes that of their potentials, and spectra wouldn't show it as it stands. Members can differ in their site and coverage, and their own records have the known errors."], "members": [{"member": "SiMe3(NMe2)", "note": "1s of N in SiMe3(NMe2), bonded to 2 C and Si, and to Zr of the surface; its sort is unchecked against measurements", "r²SCAN": 404.21, "HSE06": 404.29, "PBEsol": 404.34}, {"member": "SiMe3(NHSiMe3)", "note": "1s of N in SiMe3(NHSiMe3), bonded to H and 2 Si, and to Zr of the surface; its sort is unchecked against measurements", "r²SCAN": 403.27, "HSE06": 403.33, "PBEsol": 403.33}], "agreement": {"margin": 0.1, "all methods": {"on_each_member's_sign": {"agree": 2, "disagree": 0}, "on_each_pair's_order": {"agree": 1, "disagree": 0}}, "HSE06 against r²SCAN": {"on_each_member's_sign": {"agree": 2, "disagree": 0}, "on_each_pair's_order": {"agree": 1, "disagree": 0}, "mean_difference": 0.07, "mean_absolute_difference_as_percent_of_the_mean_size": 0.0, "mean_absolute_difference_in_changes_between_members_as_percent_of_their_mean_size": 2.1}, "PBEsol against r²SCAN": {"on_each_member's_sign": {"agree": 2, "disagree": 0}, "on_each_pair's_order": {"agree": 1, "disagree": 0}, "mean_difference": 0.095, "mean_absolute_difference_as_percent_of_the_mean_size": 0.0, "mean_absolute_difference_in_changes_between_members_as_percent_of_their_mean_size": 7.4}}}]}